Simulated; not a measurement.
{"formula": "Gd3BiO3", "space_group": "C2/m", "property": "electric field gradients and quadrupole couplings", "method": {"name": "r²SCAN", "program": "dft", "known_error": "In our tests on 74 crystals, none a known magnet or with a U, 83 quadrupole couplings lay typically 10% from the measured ones, but small ones can be far off, and in four salts with nearly degenerate d orbitals Fe's Mössbauer splittings were mostly 1.6 to 3 times too large."}, "notes": ["The gradients are for atoms at rest. Vzz is the tensor's principal value of largest size. A coupling is the size of eQVzz/h, for the isotope's tabulated quadrupole moment Q (Stone, IAEA, INDC(NDS)-0833, 2021, and for Bi arXiv:2503.19488). A site's number counts its element's sites in the structure's order. The gradients are calculated with harder PAW data than usual, which can change the gradients at elements other than Bi by about a tenth.", "Spin–orbit coupling is left out, which can move the gradients at and beside Gd and Bi. In our tests it moved some heavy elements' by next to nothing, and Bi's in Bi₂Se₃ by over half.", "The gradient at Gd1, Gd2 and Gd3 is less sure than the known error says: in our tests on three metals, Gd's was 0.4 to 1.6 times the measured one.", "The gradients are those of the magnetic state, whose order, uneven filling of the orbitals or slight distortion can give a site a gradient or an asymmetry that the structure's symmetry forbids. Where it makes a site's atoms differ, the largest is given. An NQR line leaves out the hyperfine field of that order, which would split it.", "The remaining notes are on the crystal's structure and ground state.", "The ground state's band edges weren't searched for again with spin–orbit coupling, so its gap with that may be too wide. The ground state's two gaps alone don't show whether spin–orbit coupling has inverted the bands.", "r²SCAN can choose the wrong magnetic order, or give one to a crystal that really has none."], "caution": "Some of these results are doubtful; see the notes after them.", "values": {"sites": {"Gd1": {"Vzz_1e21_V_per_m2": 17.1, "asymmetry": 0.6, "isotope": "155Gd", "quadrupole_coupling_size_MHz": 525, "highest_NQR_line_MHz": 278}, "Gd2": {"Vzz_1e21_V_per_m2": 21.6, "asymmetry": 0.04, "isotope": "155Gd", "quadrupole_coupling_size_MHz": 663, "highest_NQR_line_MHz": 331}, "Gd3": {"Vzz_1e21_V_per_m2": 28.0, "asymmetry": 0.52, "isotope": "155Gd", "quadrupole_coupling_size_MHz": 859, "highest_NQR_line_MHz": 448}, "Bi": {"Vzz_1e21_V_per_m2": -8.23, "asymmetry": 0.93, "Vzz_axis": "at 52° to its shortest bond (to Gd)", "isotope": "209Bi", "quadrupole_coupling_size_MHz": 84.0, "highest_NQR_line_MHz": 13.0}, "O1": {"Vzz_1e21_V_per_m2": 2.36, "asymmetry": 0.28, "isotope": "17O", "quadrupole_coupling_size_MHz": 1.46, "highest_NQR_line_MHz": 0.432}, "O2": {"Vzz_1e21_V_per_m2": -1.04, "asymmetry": 0.65, "isotope": "17O", "quadrupole_coupling_size_MHz": 0.643, "highest_NQR_line_MHz": 0.18}, "O3": {"Vzz_1e21_V_per_m2": 1.48, "asymmetry": 0.36, "isotope": "17O", "quadrupole_coupling_size_MHz": 0.918, "highest_NQR_line_MHz": 0.269}}}, "structure": {"cell": {"a": 13.318, "b": 3.953, "c": 11.896, "beta": 118.63}, "sites": [["Gd", "4i", 0.1212, 0, 0.4404], ["Gd", "4i", 0.1292, 0, 0.9025], ["Gd", "4i", 0.347, 0, 0.7952], ["Bi", "4i", 0.3799, 0, 0.3195], ["O", "4i", 0.0626, 0, 0.1958], ["O", "4i", 0.3104, 0, 0.5912], ["O", "4i", 0.339, 0, 0.9873]], "relaxed_in": "r²SCAN", "starting_structure": "a calculated one from the Materials Project"}, "ground_state": {"method": "r²SCAN", "program": "dft", "energy_above_hull_meV_per_atom": 8, "magnetic_order": "antiferromagnetic"}, "notes_on_the_results": {"notes": ["By Löwdin's projections, Bi's p orbital along the axis of Vzz holds 1.36 electrons, and the two across it 1.31 each on average. These counts move charge from anions to cations, so they compare only between sites with like neighbours, and to about 0.03 electron. So small an imbalance says little about the gradient.", "Where the asymmetry is near 1, Vzz's sign and axis say little.", "The remaining notes are on the crystal's structure and ground state.", "At its size, the gap in r²SCAN is typically 20 to 40% too narrow, by our tests, and can be under half the real one."]}, "run_times": {"this_property": ["r²SCAN single point with electric field gradients (28 atoms, 80 k-points, spin-polarised, 800 eV cutoff): 9.0 min on 16 vCPUs (AMD EPYC).", "r²SCAN single point (28 atoms, 80 k-points, spin-polarised): 3.1 min on 16 vCPUs (AMD EPYC).", "Together these used 3.2 vCPU-hours."]}}